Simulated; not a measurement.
{"formula": "In3Se2S2", "space_group": "C2/m", "property": "relaxed structure and formation energy", "method": {"name": "r²SCAN", "program": "dft", "known_error": "On compounds other than oxides and halides in our tests, it missed measured formation enthalpies by 0.06 eV per atom and volumes by 1.6% on average. Its competing phases and elements may have used one too. Put on one zero, their energies agreed within 0.13 meV per atom in nine of ten, but about one magnetic run in fifty ended in another state."}, "notes": ["A learned potential took the relaxation's first steps, and DFT finished it. No distortion of lower symmetry was looked for, except any that an order of spins or orbitals brings, so the crystal may be unstable against one.", "The hull is built from a list of measured and predicted phases of these elements, in the same method. Most of those were relaxed by a learned potential and then loosely by DFT, which in a few left the potential's cell as it was.", "The states at the Fermi level are averaged over about 0.1 eV.", "A label such as In1 counts that element's sites, in the structure's order.", "Our list of phases has no other structure of this formula, so none was compared."], "structure": {"cell": {"a": 12.902, "b": 3.885, "c": 6.772, "beta": 98.19}, "sites": [["In", "2a", 0, 0, 0], ["In", "4i", 0.2563, 0, 0.7495], ["Se", "4i", 0.1244, 0, 0.3792], ["S", "4i", 0.3687, 0, 0.1114]], "relaxed_in": "r²SCAN", "before_relaxation": {"source": "a calculated one from the Alexandria database", "space_group": "C2/m", "cell": {"a": 13.034, "b": 3.926, "c": 6.823, "beta": 98.19}, "sites": [["In", "2a", 0, 0, 0], ["In", "4i", 0.2577, 0, 0.7512], ["Se", "4i", 0.1241, 0, 0.38], ["S", "4i", 0.3682, 0, 0.1115]]}}, "values": {"formation_energy_eV_per_atom": -0.671, "energy_above_hull_meV_per_atom": 54, "cohesive_energy_eV_per_atom": 3.27, "band_gap_eV": 0.0, "states_at_fermi_level_per_eV_per_atom": 0.17, "unenhanced_sommerfeld_coefficient_mJ_per_K2_per_mol_of_atoms": 0.41, "density_g_per_cm3": 5.6, "volume_Å3_per_atom": 24.0, "magnetic_order": "none", "dimensions_of_bonding": 3, "is_polar": false, "nearest_neighbours_Å": {"In–S": 2.66, "In–Se": 2.7}, "neighbours": {"In1": "4 S at 2.75 Å and 2 Se at 2.83 Å [InS₄Se₂ octahedron]", "In2": "3 S (1 at 2.66 and 2 at 2.77 Å) and 3 Se (2 at 2.70 and 1 at 2.82 Å) [InS₃Se₃ octahedron]", "Se": "4 In (2 at 2.70, 1 at 2.82 and 1 at 2.83 Å)", "S": "5 In (1 at 2.66, 2 at 2.75 and 2 at 2.77 Å)"}, "shortest_distances_of_other_pairs_Å": {"In–In": 3.88}, "lowest_mixture_of_other_formulas": [{"formula": "In2S3", "space_group": "I4_1/amd", "share_of_atoms": 0.476, "formation_energy_eV_per_atom": -0.767, "structure_is_from": "the Materials Project"}, {"formula": "InSe", "space_group": "P6_3/mmc", "share_of_atoms": 0.286, "formation_energy_eV_per_atom": -0.682, "structure_is_from": "the Materials Project"}, {"formula": "In2Se3", "space_group": "P6_1", "share_of_atoms": 0.238, "formation_energy_eV_per_atom": -0.692, "structure_is_from": "the Materials Project"}], "energy_above_that_mixture_meV_per_atom": 54}, "notes_on_the_results": {"notes": ["The formation energy is relative to tetragonal In, trigonal Se and orthorhombic S₈.", "The relaxed crystal is itself among the listed phases, one from Alexandria.", "No moments survive from a start with parallel spins."]}, "run_times": {"relaxation_and_ground_state": ["The learned potential PET-MAD, first guess at the structure, which DFT may not use (7 atoms): 11 s on 4 vCPUs (AMD EPYC).", "r²SCAN single point, 3 runs (7 atoms): from 11 s (192 k-points, light settings) to 20 s (60 k-points, spin-polarised) on 4 vCPUs (AMD EPYC), summing to 47 s.", "r²SCAN single point (7 atoms, 600 k-points): 8 s on 16 vCPUs (AMD EPYC).", "r²SCAN relaxation, 2 runs (7 atoms, 4 steps): 10 s (240 k-points) and 15 s (600 k-points) on 16 vCPUs (AMD EPYC).", "r²SCAN single point with band energies (7 atoms, 270 k-points, bands at 366 k-points): 9 s on 16 vCPUs (AMD EPYC).", "Together these used 15 vCPU-minutes."]}}